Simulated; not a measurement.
{"material": "amorphous W₅₀B₄₀N₁₀", "nominal_atomic_percent": {"B": 40.0, "N": 10.0, "W": 50.0}, "how_its_cells_were_made": "The learned potential PET-MAD-S 1.6 cooled 6 melts of about 100 atoms (starting temperature 4100 to 4500 K) at 110 to 120 K/ps, with its pressure corrected to DFT's, to 45% of their starting temperature, and then to 300 K in a few ps. VASP, in r²SCAN at one k-point, without spin, then relaxed each glass's atoms and volume at 0 K. Springs keep nitrogen atoms from pairing while a cell is hot, so a real melt might lose that nitrogen as gas. So fast a quench leaves more disorder than a real glass has, and the composition may really crystallise or unmix.", "cell": "Number 2 of 6. One cell's values scatter about the glass's.", "atoms_in_the_cell": {"B": 40, "N": 10, "W": 50}, "structure": {"method": "A learned potential's quench, relaxed in r²SCAN by VASP.", "cubic_cell_side_angstrom": 10.438, "positions_angstrom": {"B": [[4.77, 3.32, 7.1], [9.11, 2.0, 3.23], [4.49, 4.19, 3.28], [2.95, 7.8, 5.12], [4.31, 5.58, 2.0], [2.0, 2.65, 5.68], [2.9, 7.71, 3.38], [3.14, 3.5, 10.36], [1.56, 3.91, 4.28], [0.31, 6.53, 0.46], [9.45, 3.19, 7.46], [4.56, 10.33, 1.65], [10.42, 9.13, 7.87], [7.31, 2.11, 3.67], [1.39, 9.34, 0.33], [2.79, 0.99, 4.08], [1.23, 5.27, 8.34], [1.3, 7.96, 5.95], [9.5, 4.86, 7.91], [7.09, 0.24, 8.89], [7.74, 7.76, 0.13], [5.87, 1.28, 1.21], [4.39, 4.81, 7.78], [6.83, 4.53, 10.1], [8.33, 9.24, 0.78], [9.93, 1.89, 8.62], [9.86, 6.44, 3.24], [8.04, 7.2, 6.77], [3.12, 4.85, 1.03], [4.97, 8.61, 1.72], [3.69, 7.3, 1.81], [5.65, 5.61, 8.79], [1.92, 2.26, 0.35], [10.22, 5.87, 9.36], [5.94, 2.03, 7.1], [0.61, 2.61, 9.67], [6.87, 6.66, 4.16], [4.5, 7.85, 5.99], [0.43, 5.84, 2.01], [8.21, 6.41, 3.11]], "N": [[1.1, 10.05, 7.61], [3.13, 7.68, 8.7], [0.12, 0.08, 5.16], [6.44, 9.65, 3.76], [7.37, 4.55, 5.82], [8.95, 9.27, 3.42], [7.34, 3.59, 3.5], [2.97, 10.39, 5.24], [7.94, 10.0, 6.08], [3.17, 1.26, 8.37]], "W": [[3.94, 1.37, 10.33], [10.37, 2.01, 1.39], [9.51, 8.82, 5.48], [6.51, 2.18, 9.61], [8.83, 0.7, 10.12], [8.69, 5.77, 1.03], [6.23, 9.73, 0.15], [1.09, 4.48, 0.23], [0.61, 1.68, 4.05], [1.29, 6.31, 4.39], [0.59, 4.3, 6.26], [2.49, 3.26, 2.44], [7.72, 2.9, 1.5], [7.98, 9.0, 7.96], [6.02, 6.0, 6.37], [1.39, 0.52, 9.41], [2.72, 6.45, 6.97], [7.86, 6.3, 8.81], [6.47, 0.77, 5.13], [7.08, 8.14, 2.45], [5.03, 0.13, 8.16], [10.15, 9.8, 1.96], [4.01, 1.58, 5.93], [8.82, 5.93, 5.14], [2.69, 3.26, 8.02], [7.12, 3.9, 7.74], [2.3, 0.43, 1.9], [4.4, 9.46, 4.02], [0.36, 1.39, 6.7], [9.01, 3.63, 9.71], [8.1, 1.26, 7.3], [6.63, 8.42, 5.47], [8.66, 3.07, 5.2], [10.1, 4.14, 3.19], [3.44, 5.77, 9.48], [5.17, 7.87, 8.18], [3.51, 8.8, 10.41], [3.41, 4.38, 5.41], [4.62, 1.78, 2.99], [4.58, 6.48, 4.12], [9.89, 8.24, 9.95], [7.66, 0.32, 2.45], [5.86, 3.46, 4.96], [5.05, 3.68, 0.93], [5.74, 6.74, 0.43], [2.93, 9.3, 6.95], [10.31, 6.87, 7.25], [6.48, 5.18, 2.56], [1.52, 9.35, 4.17], [1.45, 7.82, 1.78]]}}, "density": {"method": "The volume that VASP's r²SCAN gave after the learned potential's quench.", "known_error": "Against 31 measured amorphous metals it was 3% high on average, and its root-mean-square error in a change was 9%.", "g_per_cm3": 14.3}, "resistivity": {"method": "Calculated by the Kubo–Greenwood formula, in r²SCAN without spin, by our plane-wave PAW DFT code, at 500 eV on a shifted 3×3×3 mesh. The formula's delta function is broadened to a half-width of 0.1 eV at 1/e of its height. The conductivity is averaged over the axes. The structure is VASP's relaxed one, with no thermal motion, so the temperature enters only by the Fermi function. Spin–orbit coupling, localisation beyond the cell, and a real sample's impurities, voids and surfaces are left out.", "known_error": "It narrowly missed our bar on 93 measured amorphous metals with under 40% of Mn, Fe and Co. It was about 10% low on average, and the root-mean-square error of the logarithm was 26% (32% among films), against 53% for one constant. By a split made afterwards, the 71 that are based on transition metals give 21% against 28%, with 83% of clearly different pairs in the right order, where our bar is 85%. All ten that measure over 300 µΩ cm came out at 0.4 to 0.7 of that. Only one of the 93 held nitrogen, and none was a boride or phosphide of an early transition metal.", "cautions": ["Some of these results are doubtful; see the notes after them."], "at_300_k_microohm_cm": 181.0, "at_other_broadenings_microohm_cm": {"0.05 eV": 241.0, "0.2 eV": 175.0, "0.4 eV": 174.0}, "notes_on_the_results": {"cautions": ["Halving or doubling the broadening changes it by over a fifth, so it isn't converged.", "Among the checked alloys that were calculated at 100 to 200 µΩ cm, one constant did as well as this method (22%), so a small difference from another such alloy may not be real."]}}, "density_of_states": {"method": "Our sums over the same levels, in r²SCAN without spin, by our plane-wave PAW DFT code, each broadened by exp(−x²/s²) with s = 0.15 eV, and counting both spins.", "known_error": "It wasn't checked against measurements. A measured Sommerfeld coefficient is larger than the bare one, by the electrons' coupling to vibrations and spins.", "at_the_fermi_level_per_ev_and_atom": 0.36}, "run_times": ["r²SCAN ground state and Kubo–Greenwood sums in our DFT code (100 atoms): 99 s on 16 vCPUs (AMD EPYC)."]}